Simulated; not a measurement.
{"formula": "MgIr7", "space_group": "Fm-3m", "property": "electric field gradients and quadrupole couplings", "method": {"name": "r²SCAN", "program": "dft", "known_error": "These runs use's own PAW data, which differ from the ground state's."}, "notes": ["The gradients are for atoms at rest. Vzz is the tensor's principal value of largest size. A coupling is the size of eQVzz/h, for the isotope's tabulated quadrupole moment Q (Stone, IAEA, INDC(NDS)-0833, 2021). A site's number counts its element's sites in the structure's order.", "Spin–orbit coupling is left out, which can move the gradients at and beside Ir. In our tests it moved some heavy elements' by next to nothing, and Bi's in Bi₂Se₃ by over half."], "caution": "Some of these results are doubtful; see the notes after them.", "structure": {"cell": {"a": 7.697}, "sites": [["Mg", "4a", 0, 0, 0], ["Ir", "4b", 0.5, 0.5, 0.5], ["Ir", "24d", 0, 0.25, 0.25]], "relaxed_in": "r²SCAN", "starting_structure": "a calculated one from the Alexandria database"}, "values": {"sites": {"Mg": {"Vzz_1e21_V_per_m2": 0.0}, "Ir1": {"Vzz_1e21_V_per_m2": 0.0}, "Ir2": {"Vzz_1e21_V_per_m2": 8.98, "asymmetry": 0.24, "Vzz_axis": "along ⟨110⟩ (towards a neighbouring Ir)", "isotope": "191Ir", "quadrupole_coupling_size_MHz": 177, "highest_NQR_line_MHz": 89.4}}}, "ground_state": {"method": "r²SCAN", "program": "dft", "energy_above_hull_meV_per_atom": 0, "magnetic_order": "none"}, "notes_on_the_results": {"notes": ["At Ir2, a coarser mesh of k-points changes the gradient by 6%.", "By Löwdin's projections in the DFT code, Ir2's d orbitals hold 7.98 electrons, and dxy + dx²−y² − (dxz + dyz)/2 − dz² is +0.22, with z along the axis of Vzz. These counts move charge from anions to cations, so they compare only between sites with like neighbours, and to about 0.03 electron. A positive imbalance makes Vzz more positive, but uneven p orbitals, which aren't counted, often outweigh it.", "The gradient at Ir2 is less sure than the known error says."]}, "run_times": {"this_property": ["r²SCAN single point with electric field gradients (8 atoms, 15×15×15 k-mesh): 44 s on 4 vCPUs (Intel Xeon).", "r²SCAN single point with electric field gradients on a coarser k-mesh as a check (8 atoms, 12×12×12 k-mesh): 32 s on 4 vCPUs (Intel Xeon).", "r²SCAN single point (8 atoms, 9×9×9 k-mesh): 9 s on 4 vCPUs (AMD EPYC).", "Together these used 5.7 vCPU-minutes."]}}